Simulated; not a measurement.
{"formula": "Sr2YZn4Si4", "space_group": "Immm", "property": "Bader charges", "method": {"name": "r²SCAN, with Bader's analysis of the density", "program": "our DFT code", "known_error": "In our tests on over 100 crystals, our DFT code's and VASP's mean charges of an element differed by 0.01 e in the median, and by about 0.3 e at most, in perchlorates, where our DFT code's match a calculation with all the electrons."}, "notes": ["Sites are numbered by element in the order of the structure's list, and are given only where an element's atoms differ by 0.05 e or more.", "A Bader charge is not an oxidation state: in a salt it's usually smaller, and in an alloy it also counts how the atoms share the space.", "Our own script averages the atoms' charges, and gives any maximum of the density on a bond between two like atoms of a non-metal or metalloid to those atoms.", "Electrons between the atoms, as in an electride, count as an atom's unless the density has a maximum there."], "values": {"mean_charges_e": {"Sr": 1.35, "Y": 1.66, "Zn": -0.18, "Si": -0.91}, "charges_of_unlike_sites_e": {"Zn1": -0.44, "Zn2": 0.08, "Si1": -0.88, "Si2": -0.94}, "mean_basin_volumes_Å3": {"Sr": 18.2, "Y": 17.4, "Zn": 18.1, "Si": 24.0}}, "structure": {"cell": {"a": 4.191, "b": 4.256, "c": 24.929}, "sites": [["Sr", "4i", 0, 0, 0.1465], ["Y", "2b", 0, 0.5, 0.5], ["Zn", "4i", 0, 0, 0.4063], ["Zn", "4j", 0.5, 0, 0.2502], ["Si", "4i", 0, 0, 0.3073], ["Si", "4j", 0.5, 0, 0.4536]], "relaxed_in": "r²SCAN", "starting_structure": "a calculated one from the Open Quantum Materials Database"}, "ground_state": {"method": "r²SCAN", "program": "our DFT code", "energy_above_hull_meV_per_atom": 20, "magnetic_order": "none"}, "run_times": {"this_property": ["Our DFT code, r²SCAN single point with Bader charges (11 atoms, 400 k-points): 41 s on 4 vCPUs (AMD EPYC)."]}}